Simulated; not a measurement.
{"formula": "BaBi2O4", "space_group": "C2/m", "property": "Seebeck coefficient against doping and temperature", "of": {"carriers": "electrons"}, "method": {"name": "Boltzmann equation at a constant relaxation time, on HSE06's bands with spin–orbit coupling, as our own script fitted them to its levels and r²SCAN's", "program": "The DFT code and BoltzTraP2 26.3.1", "known_error": "In our only tests with gaps over 1 eV in r²SCAN, on three oxides and TiCoSb, whose gaps reach 2.2 eV, it fell short of all 14 measured coefficients, typically by a third. Our checks add no k-points between the lines that a note describes, so a value can occasionally be off by several times what they show, above all where many bands cross near an edge, as in a supercell."}, "notes": ["Each mass is that of one parabolic band with as many electrons and the same conductivity or Seebeck coefficient.", "While one sign of carrier conducts, the coefficient depends on how the relaxation time changes with energy, and not on its length. The second set of values has scattering in proportion to the density of states, which in doped crystals missed measurements by more, nearly always falling short, and sometimes had the wrong sign.", "The highest power factor is sought among the dopings of 10¹⁷ to 10²¹ per cm³ that give the coefficient the carriers' own sign, and leave the Fermi level within 0.5 eV of the gap.", "Doping only moves the Fermi level in the static crystal's bands, which is crude at 10²¹ per cm³. Phonon drag and polarons are left out, and whether the crystal can be so doped or so heated isn't calculated.", "The remaining notes are on the crystal's structure and ground state.", "Without spin–orbit coupling, a wide gap in r²SCAN+rVV10 of an oxide of Bi is typically within about 10% of the measured edge of absorption.", "With spin–orbit coupling a gap in r²SCAN+rVV10 is usually too narrow, so it needn't be nearer the real one than the gap without."], "caution": "Some of these results are doubtful; see the notes after them.", "values": {"net_doping_per_cm3": [1e+18, 1e+19, 1e+20, 1e+21], "seebeck_coefficient_microvolt_per_K": {"300 K": [-514, -318, -141, -22], "600 K": [-598, -401, -208, -46], "900 K": [-641, -443, -247, -71]}, "seebeck_coefficient_with_scattering_by_density_of_states_microvolt_per_K": {"300 K": [-457, -263, -102, -8], "600 K": [-555, -358, -173, -16], "900 K": [-603, -405, -212, -29]}, "seebeck_coefficient_by_axis_microvolt_per_K": {"best conducting": {"300 K": [-516, -320, -143, -20], "600 K": [-600, -402, -209, -41], "900 K": [-640, -442, -245, -61]}, "second": {"300 K": [-516, -321, -144, -26], "600 K": [-603, -405, -212, -57], "900 K": [-649, -451, -256, -90]}, "third": {"300 K": [-468, -271, -82, null], "600 K": [-532, -334, -138, null], "900 K": [-574, -376, -180, null]}}, "conductivity_over_relaxation_time_1e18_per_ohm_m_s": {"300 K": [0.054, 0.54, 5.2, 37], "600 K": [0.049, 0.49, 4.8, 35], "900 K": [0.044, 0.44, 4.3, 32]}, "conductivity_over_relaxation_time_by_axis_1e18_per_ohm_m_s": {"best conducting": {"300 K": [0.11, 1.1, 10, 75], "600 K": [0.098, 0.98, 9.6, 70], "900 K": [0.089, 0.89, 8.6, 63]}, "second": {"300 K": [0.047, 0.47, 4.6, 36], "600 K": [0.044, 0.44, 4.3, 34], "900 K": [0.041, 0.41, 4.0, 32]}, "third": {"300 K": [0.0088, 0.085, 0.6, null], "600 K": [0.005, 0.049, 0.39, null], "900 K": [0.0033, 0.032, 0.28, null]}}, "fermi_level_above_the_conduction_band_bottom_eV": {"300 K": [-0.09, -0.03, 0.06, 0.3], "600 K": [-0.23, -0.11, 0.02, 0.29], "900 K": [-0.4, -0.22, -0.03, 0.26]}, "conductivity_mass_in_electron_masses": {"300 K": [0.52, 0.52, 0.55, 0.76], "600 K": [0.57, 0.57, 0.59, 0.8], "900 K": [0.64, 0.64, 0.66, 0.88]}, "seebeck_mass_in_electron_masses": {"300 K": [1.2, 1.2, 1.2, 0.73], "600 K": [1.1, 1.1, 1.1, 0.77], "900 K": [1.0, 1.0, 1.0, 0.81]}, "highest_power_factor_over_relaxation_time_1e10_W_per_m_K2_s": {"300 K": 10, "600 K": 22, "900 K": 30}, "doping_at_that_power_factor_per_cm3": {"300 K": 1e+20, "600 K": 2e+20, "900 K": 2e+20}, "seebeck_coefficient_at_that_power_factor_microvolt_per_K": {"300 K": -139, "600 K": -165, "900 K": -174}, "gap_of_these_bands_eV": 3.57}, "structure": {"cell": {"a": 19.614, "b": 4.425, "c": 6.076, "beta": 91.65}, "sites": [["Ba", "4i", 0.232, 0, 0.2672], ["Bi", "4i", 0.0993, 0, 0.8142], ["Bi", "4i", 0.4296, 0, 0.736], ["O", "4i", 0.0843, 0, 0.165], ["O", "4i", 0.2022, 0, 0.8403], ["O", "4i", 0.3367, 0, 0.5785], ["O", "4i", 0.4033, 0, 0.0739]], "relaxed_in": "r²SCAN+rVV10", "starting_structure": "a calculated one, made by putting other elements into a structure from the Materials Project or the Crystallography Open Database and relaxing it with the learned potential PET-OMat"}, "ground_state": {"method": "r²SCAN+rVV10", "program": "dft", "energy_above_hull_meV_per_atom": 0, "magnetic_order": "none"}, "notes_on_the_results": {"notes": ["The bands are r²SCAN's, corrected by a fit to HSE06's own levels at 36 k-points. Near the edges the fit misses a point that is left out of it by about 7 meV, on average.", "The bands have a gap of 3.57 eV, against a gap of 2.92 eV in r²SCAN with spin–orbit coupling.", "Within 0.3 eV of their bottom, the conduction bands have minima at a point near k = (0, 0.31, 0.5) (2 valleys). Here k is in the reciprocal axes of the conventional cell. Valleys with a barrier of under 15 meV between them count as one. Where two bands cross, the interpolation can make the crossing look like a valley.", "The sums count the calculated bands' states within 1.2 eV of the band edges, with BoltzTraP2's limit on the Fermi function's argument (fd._FD_XMAX) set to 60. For the second set, our script finds the mean squared velocity at each energy in bins of 0.005 meV, on up to eight randomly shifted k-meshes.", "BoltzTraP2 interpolated the bands from 1,422 k-points that symmetry leaves distinct, and misses further points near the edges by about 1 meV. The crystal's lattice planes lie up to 9.8 Å apart, so each k-point near a band edge was put on a line of 16 across the zone, at right angles to those planes. As a check, the sums were repeated with lines of half as many, and with a Fourier series that is smoother from one line to the next, each time with other random shifts. That changes the given tables of Seebeck coefficients and conductivities by 1% or less, with a coefficient's size taken as at least 86 μV/K and at most 500. The values along an axis are null wherever it conducts under 2% as well as the best, since the fit's errors of a few meV can exceed the bands' own dispersion along it.", "The values without an axis are for grains of all orientations side by side. In so low a symmetry the axes are the conductivity's principal ones, which are found anew at each doping and temperature. It can conduct under 5% as well along the third as it does at best, so the coefficient there is of little use.", "The remaining notes are on the crystal's structure and ground state.", "The crystal's relaxation moved far from the starting structure."]}, "run_times": {"this_property": ["r²SCAN single point (14 atoms, 36 k-points): 8 s on 4 vCPUs (AMD EPYC 9R45).", "r²SCAN single point (14 atoms, 144 k-points): 12 s on 16 vCPUs (AMD EPYC).", "r²SCAN single point with band energies, 3 runs (14 atoms, 36 k-points): from 19 s (bands at 41 k-points) to 29 s (bands at 90 k-points) on 4 vCPUs (Intel Xeon), summing to 73 s.", "r²SCAN+SOC single point with band energies, 17 runs (14 atoms, 36 k-points): from 11 s (bands at 6 k-points) to 2.5 min (bands at 105 k-points) on 16 vCPUs, summing to 20 min.", "Gaussian-process model of a hybrid's correction to the bands, 3 runs: 1 to 3 s each on 4 vCPUs (AMD EPYC), summing to 6 s.", "HSE06+SOC single point with band energies, 2 runs (14 atoms, 15 k-points, light settings): 2.0 min (bands at 12 k-points) and 2.7 min (bands at 18 k-points) on 16 vCPUs (AMD EPYC).", "BoltzTraP2, band interpolation and Boltzmann transport, 3 runs (14 atoms, 13 bands): from 18 s (721 irreducible k-points) to 27 s (1,422 irreducible k-points) on 4 vCPUs (Intel Xeon), summing to 68 s.", "BoltzTraP2, band interpolation and search for valleys (14 atoms, 13 bands, 378 irreducible k-points): 3 s on 4 vCPUs (Intel Xeon).", "Together these used 6.8 vCPU-hours."]}}